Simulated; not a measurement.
{"formula": "La5ZnGa4", "space_group": "P4/mmm", "property": "plasma frequency and Fermi velocity", "method": {"name": "r²SCAN", "program": "The DFT code and BoltzTraP2 26.3.1", "known_error": "In our tests on 28 metals, its plasma frequencies missed the measured ones by 13% in the median and were mostly too high, most of all in the magnets Fe and FeSn, at 1.7 and 2.6 times the measured."}, "notes": ["BoltzTraP2 interpolated the bands from 546 irreducible k-points. The sums over the Fermi surface are at 300 K, without spin–orbit coupling. The plasma frequency is Drude's, unscreened. All electrons are taken to have one mean free path λ, which isn't calculated. Correlations that make electrons heavier are left out."], "values": {"plasma_frequency_eV": 3.25, "rms_fermi_velocity_1e5_m_per_s": 3.72, "resistivity_times_mean_free_path_1e-16_ohm_m2": 21.9, "lowest_plasma_frequency_eV": 2.98, "highest_plasma_frequency_eV": 3.37, "resistivity_times_mean_free_path_along_best_axis_1e-16_ohm_m2": 19.7, "resistivity_times_mean_free_path_along_worst_axis_1e-16_ohm_m2": 28.2}, "structure": {"cell": {"a": 3.744, "c": 19.116}, "sites": [["La", "1a", 0, 0, 0], ["La", "2g", 0, 0, 0.2004], ["La", "2g", 0, 0, 0.4], ["Zn", "1d", 0.5, 0.5, 0.5], ["Ga", "2h", 0.5, 0.5, 0.1002], ["Ga", "2h", 0.5, 0.5, 0.3031]], "relaxed_in": "r²SCAN", "starting_structure": "a calculated one from the Alexandria database"}, "ground_state": {"method": "r²SCAN", "program": "dft", "energy_above_hull_meV_per_atom": 59, "magnetic_order": "none"}, "notes_on_the_results": {"notes": ["The plasma frequency is 3.37 eV in the ab plane and 2.98 along c, with a root mean square of 3.25. On their own k-mesh, these sums have 0.78 states per eV and atom at the Fermi level.", "The resistivity times λ is 19.7 × 10⁻¹⁶ Ω m² in the ab plane and 28.2 along c, with a harmonic mean of 21.9."]}, "run_times": {"this_property": ["r²SCAN single point with band energies (10 atoms, 162 k-points, bands at 45 k-points): 23 s on 4 vCPUs (AMD EPYC).", "r²SCAN single point with band energies, 6 runs (10 atoms, 162 k-points): from 9 s (bands at 100 k-points) to 36 s (bands at 546 k-points) on 16 vCPUs (AMD EPYC), summing to 2.7 min.", "BoltzTraP2, band interpolation and Boltzmann transport, 4 runs (10 atoms, 10 bands): from 9 s (45 irreducible k-points) to 13 s (220 irreducible k-points) on 4 vCPUs (Intel Xeon), summing to 44 s.", "Together these used 48 vCPU-minutes."]}}